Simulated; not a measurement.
{"formula": "Hg3ZrS2Cl6", "space_group": "P2_1/c", "property": "orbital make-up of the electronic states", "method": {"name": "r²SCAN+rVV10, with Löwdin's projections of the states", "program": "our DFT code", "known_error": "In our tests on 61 crystals, our DFT code and VASP agreed within 0.05 eV on a centre and 1 point on a share nine times in ten, but another choice of orbitals often changes a share by 10 to 60% of itself, and typically moves a centre by 0.1 eV, or by 0.3 for an early metal's d and 0.7 for a metal's p."}, "notes": ["Our DFT code projects the states on free atoms' orbitals, made orthogonal by Löwdin's method, and our own script averages over energy, so counts and shares are approximate.", "A shell's centre is the mean energy of the middle 80% of its filled states, over all its element's atoms, and its marks are the means around their 10% and 90% points. Its count includes its share of the bonds, so a formally empty shell has one too.", "Energies are from the valence-band top, and states are counted down to −17 eV. A shell may have gaps between its marks, so its centre is a mean and needn't be a level. Weight in a distant band can pull a mark far out, and the centre too.", "The shares of the highest filled and the lowest empty state are means over any states that are degenerate with them. Those within 0.3 eV can differ, since a flatter band nearby can outweigh that state.", "The rest of the states lies in shells that aren't named, such as most elements' outer s, or in no orbital, as between the atoms. Most metals' empty p shells aren't projected on, so their neighbours' counts and shares take in part of that weight.", "These states are calculated without spin–orbit coupling, which would split Hg 5d.", "The remaining notes are on the crystal's structure and ground state.", "The gap of a halide in r²SCAN+rVV10 is typically 25 to 35% too narrow, by our tests."], "values": {"filled_shells": {"Hg 5d": {"electrons_per_atom": 9.9, "centre_eV": -5.52, "lower_mark_eV": -6.5, "upper_mark_eV": -4.4}, "Zr 4d": {"electrons_per_atom": 2.4, "centre_eV": null, "lower_mark_eV": null, "upper_mark_eV": -1.5}, "S 3p": {"electrons_per_atom": 4.7, "centre_eV": -2.14, "lower_mark_eV": null, "upper_mark_eV": -0.4}, "Cl 3p": {"electrons_per_atom": 5.5, "centre_eV": -1.67, "lower_mark_eV": -3.3, "upper_mark_eV": -0.5}}, "shares_within_0.3_eV_of_the_valence_band_top_percent": {"Cl 3p": 66, "S 3p": 22, "Hg 5d": 6, "Zr 4d": 1, "the rest": 6}, "shares_within_0.3_eV_of_the_conduction_band_bottom_percent": {"Zr 4d": 37, "S 3p": 20, "Cl 3p": 5, "Hg 5d": 3, "the rest": 35}, "shares_of_the_highest_filled_state_percent": {"Cl 3p": 60, "S 3p": 25, "Hg 5d": 6, "Zr 4d": 1, "the rest": 7}, "shares_of_the_lowest_empty_state_percent": {"Zr 4d": 40, "S 3p": 21, "Hg 5d": 3, "Cl 3p": 3, "the rest": 34}}, "structure": {"cell": {"a": 6.546, "b": 7.337, "c": 12.95, "beta": 92.29}, "sites": [["Hg", "2a", 0, 0, 0], ["Hg", "4e", 0.0081, 0.1971, 0.2631], ["Zr", "2d", 0.5, 0, 0.5], ["S", "4e", 0.1633, 0.5435, 0.6688], ["Cl", "4e", 0.1738, 0.6432, 0.9397], ["Cl", "4e", 0.3544, 0.0548, 0.6702], ["Cl", "4e", 0.3697, 0.2049, 0.9342]], "relaxed_in": "r²SCAN+rVV10", "starting_structure": "a measured one from the Crystallography Open Database"}, "ground_state": {"method": "r²SCAN+rVV10", "program": "our DFT code", "energy_above_hull_meV_per_atom": 0, "magnetic_order": "none"}, "notes_on_the_results": {"notes": ["Part of Zr 4d lies far down, among the s bands, which pull its lower mark down to −12.4 eV, and can pull its centre too, which comes out at −3.40 eV, so neither is given as a value.", "Part of S 3p lies far down, among the s bands, which pull its lower mark down to −6.3 eV, so that isn't given as a value."]}, "run_times": {"this_property": ["Our DFT code, r²SCAN+rVV10 single point with density of states (24 atoms, 48 k-points, 360-point k-mesh for the density of states): 82 s on 16 vCPUs (AMD EPYC)."]}}